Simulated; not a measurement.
{"formula": "Mg2ScNb3N6", "space_group": "C2/m", "property": "electric field gradients and quadrupole couplings", "method": {"name": "r²SCAN", "program": "dft", "known_error": "In our tests on 74 crystals, 83 quadrupole couplings of various elements lay typically 10% from the measured ones, and within 25% four times in five, though small ones can be far off."}, "notes": ["The gradients are for atoms at rest. Vzz is the tensor's principal value of largest size. A coupling is the size of eQVzz/h, for the isotope's tabulated quadrupole moment Q (Stone, IAEA, INDC(NDS)-0833, 2021). A site's number counts its element's sites in the structure's order."], "caution": "Some of these results are doubtful; see the notes after them.", "values": {"sites": {"Mg": {"Vzz_1e21_V_per_m2": -0.06, "asymmetry": 0.62, "isotope": "25Mg", "quadrupole_coupling_size_MHz": 0.3, "highest_NQR_line_MHz": 0.084}, "Sc": {"Vzz_1e21_V_per_m2": 0.55, "asymmetry": 0.9, "isotope": "45Sc", "quadrupole_coupling_size_MHz": 2.94, "highest_NQR_line_MHz": 0.574}, "Nb1": {"Vzz_1e21_V_per_m2": -2.87, "asymmetry": 0.49, "Vzz_axis": "at 49° to its shortest bond (to N)", "isotope": "93Nb", "quadrupole_coupling_size_MHz": 22.2, "highest_NQR_line_MHz": 3.62}, "Nb2": {"Vzz_1e21_V_per_m2": -3.7, "asymmetry": 0.24, "Vzz_axis": "at 47° to its shortest bond (to N)", "isotope": "93Nb", "quadrupole_coupling_size_MHz": 28.7, "highest_NQR_line_MHz": 4.75}, "N1": {"Vzz_1e21_V_per_m2": -0.77, "asymmetry": 0.5, "isotope": "14N", "quadrupole_coupling_size_MHz": 0.381, "highest_NQR_line_MHz": 0.333}, "N2": {"Vzz_1e21_V_per_m2": -1.11, "asymmetry": 0.27, "isotope": "14N", "quadrupole_coupling_size_MHz": 0.55, "highest_NQR_line_MHz": 0.449}}}, "structure": {"cell": {"a": 5.325, "b": 9.212, "c": 5.469, "beta": 108.73}, "sites": [["Mg", "4g", 0, 0.3345, 0], ["Sc", "2a", 0, 0, 0], ["Nb", "2d", 0, 0.5, 0.5], ["Nb", "4h", 0, 0.1755, 0.5], ["N", "4i", 0.2495, 0, 0.7399], ["N", "8j", 0.25, 0.3312, 0.7495]], "relaxed_in": "r²SCAN", "starting_structure": "a calculated one from the Alexandria database"}, "ground_state": {"method": "r²SCAN", "program": "dft", "energy_above_hull_meV_per_atom": 95, "magnetic_order": "none"}, "notes_on_the_results": {"notes": ["By Löwdin's projections, Nb1's d orbitals hold 3.77 electrons, and dxy + dx²−y² − (dxz + dyz)/2 − dz² is −0.05, with z along the axis of Vzz; Nb2's d orbitals hold 3.75 electrons, and dxy + dx²−y² − (dxz + dyz)/2 − dz² is −0.09, with z along the axis of Vzz. These counts move charge from anions to cations, so they compare only between sites with like neighbours, and to about 0.03 electron. A positive imbalance makes Vzz more positive, but uneven p orbitals, which aren't counted, often outweigh it.", "At Mg, Sc, N1 and N2, a coarser mesh of k-points may change the gradient by up to a quarter, or by 0.04 × 10²¹ V/m² where it is small.", "Where the asymmetry is near 1, Vzz's sign and axis say little."]}, "run_times": {"this_property": ["r²SCAN single point with electric field gradients, 2 runs (12 atoms): 11 s (800 k-points) and 19 s (1,584 k-points) on 16 vCPUs (AMD EPYC).", "r²SCAN single point (12 atoms, 800 k-points): 13 s on 16 vCPUs (AMD EPYC).", "Together these used 11 vCPU-minutes."]}}